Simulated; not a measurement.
{"formula": "LaPdSiN", "space_group": "P4/nmm", "property": "surface energy and work function", "of": {"face": "(1 1 1)", "termination": "Si, with LaN at 0.52 Å beneath it as cut"}, "method": {"name": "r²SCAN on a slab", "program": "dft", "known_error": "In our r²SCAN tests, work functions were 0.2 eV too low on average and up to 0.7 (37 faces of 16 crystals), and five elements' mean surface energies within 21% of measurement; compounds' are untested."}, "notes": ["The surface stress is rough: in our test on one face of a metal, it went from 0.8 to 1.9 N/m with the mesh and the thickness.", "The cut breaks 11.9 La–La (3.83 to 3.96 Å), 8.0 La–N (2.81 Å), 8.0 La–Pd (3.56 Å), 8.0 La–Si (3.21 Å), 8.0 Pd–Si (2.42 Å) and 4.0 Pd–Pd (2.80 Å) bonds per nm², for the two new faces together.", "The slab is bare and stoichiometric. A learned potential (PET-OMat) chose its cut and starting positions, from which r²SCAN relaxed it. A reconstruction may have been missed, and no other thickness was tried."], "structure": {"origin_choice": 2, "cell": {"a": 3.962, "c": 8.529}, "sites": [["La", "2c", 0.25, 0.25, 0.3468], ["Pd", "2a", 0.75, 0.25, 0], ["Si", "2c", 0.25, 0.25, 0.8361], ["N", "2c", 0.25, 0.25, 0.6316]], "relaxed_in": "r²SCAN", "starting_structure": "a calculated one from the Alexandria database", "slab": {"atoms": 32, "thickness_A": 10.6, "surface_cell": {"a": 5.6, "b": 9.4, "gamma": 72.7}}}, "values": {"surface_energy_J_per_m2": 1.13, "work_function_eV": 3.21, "tensile_surface_stress_averaged_over_directions_N_per_m": 1.2, "outer_atoms_move_out_from_slab_middle_A": {"Si": -0.06}}, "ground_state": {"method": "r²SCAN", "program": "dft", "energy_above_hull_meV_per_atom": 0, "magnetic_order": "none"}, "run_times": {"this_property": ["The learned potential PET-OMat, first guess at the structure, which DFT may not use (8 atoms): 10 s on 4 vCPUs (AMD EPYC).", "The learned potential PET-OMat, screening and relaxations of candidate slabs, 3 runs (at most 112 atoms): from 25 s (1 face) to 4.8 min (13 faces) on 16 vCPUs (AMD EPYC), summing to 5.9 min.", "r²SCAN relaxation in a fixed cell, 3 runs (cell with vacuum): from 15 s (16 atoms, 100 k-points, 4 steps) to 53 s (32 atoms, 28 k-points, 6 steps) on 16 vCPUs (AMD EPYC), summing to 1.7 min.", "r²SCAN single point, 2 runs (cell with vacuum): 25 s (24 atoms, 98 k-points) and 58 s (32 atoms, 60 k-points) on 16 vCPUs (AMD EPYC).", "r²SCAN single point, 4 runs: from 22 s (8 atoms, 1,568 k-points) to 86 s (8 atoms, 1,500 k-points) on 4 vCPUs (AMD EPYC), summing to 2.9 min.", "Together these used 2.6 vCPU-hours.", "These runs were for 3 cuts of its faces together."]}}